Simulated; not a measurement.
{"formula": "Ag2CuPS4", "space_group": "I-4", "property": "surface energy and band edges", "of": {"face": "(1 1 2)", "terminations": ["half a plane of S, with S at 0.20 Å and 2 S at 0.46 Å beneath it as cut", "half a plane of S, with Ag2CuP at 2.06 Å beneath it as cut"]}, "method": {"name": "r²SCAN on a slab", "program": "dft"}, "notes": ["The cut leaves half of one plane on each side, and a face that ends in a whole plane can have very different values.", "The cut breaks 5.9 Ag–S (2.53 to 2.60 Å), 2.9 Cu–S (2.28 Å) and 1.0 P–S (2.07 Å) bonds per nm², for the two new faces together.", "The slab's two sides differ, so its energy and stress are their means, and any pair of numbers is in the order of the terminations.", "The slab is bare and stoichiometric. A learned potential (PET-OMat) chose its cut.", "The remaining notes are on the crystal's structure and ground state.", "r²SCAN puts Cu's and Ag's filled d levels too high, so such a compound's gap is typically 0.6 to 1.1 eV too narrow, and can close."], "caution": "Some of these results are doubtful; see the notes after them.", "values": {"mean_surface_energy_J_per_m2": null, "ionisation_energy_eV": null, "electron_affinity_eV": null}, "structure": {"cell": {"a": 5.645, "c": 10.004}, "sites": [["Ag", "2a", 0, 0, 0], ["Ag", "2c", 0, 0.5, 0.25], ["Cu", "2b", 0, 0, 0.5], ["P", "2d", 0, 0.5, 0.75], ["S", "8g", 0.1927, 0.27, 0.6307]], "relaxed_in": "r²SCAN", "starting_structure": "a calculated one from the Alexandria database", "slab": {"atoms": 96, "thickness_A": 18.7, "surface_cell": {"a": 7.98, "b": 12.8, "gamma": 90.0}}}, "ground_state": {"method": "r²SCAN", "program": "dft", "energy_above_hull_meV_per_atom": 7, "magnetic_order": "none"}, "notes_on_the_results": {"notes": ["As cut, the slab has an electric field inside, from a polar cut or from charge that passes between its sides, and it wasn't relaxed. Another termination of this face needn't have one. Such a field tilts a slab's levels, and makes its energy depend on its thickness. So its figures are unreliable, and none is given as a value."], "on_the_method": {"known_error": "None applies, since it gives no value."}}, "run_times": {"this_property": ["The learned potential PET-OMat, first guess at the structure, which DFT may not use (8 atoms): 12 s on 4 vCPUs (AMD EPYC).", "The learned potential PET-OMat, screening and relaxations of candidate slabs, 3 runs (at most 128 atoms): from 75 s (1 face) to 9.0 min (14 faces) on 16 vCPUs (AMD EPYC), summing to 12 min.", "r²SCAN single point, 12 runs: from 17 s (48 atoms, 4 k-points, cell with vacuum) to 4.9 min (96 atoms, 35 k-points, cell with vacuum) on 16 vCPUs (AMD EPYC), summing to 12 min.", "r²SCAN single point, 7 runs: from 13 s (8 atoms, 80 k-points) to 42 s (24 atoms, 16 k-points, cell with vacuum) on 4 vCPUs, summing to 3.1 min.", "r²SCAN relaxation in a fixed cell, 6 runs (cell with vacuum): from 18 s (32 atoms, 9 k-points, 5 steps) to 1.9 min (80 atoms, 6 k-points, 7 steps) on 16 vCPUs (AMD EPYC), summing to 4.5 min.", "r²SCAN single point with band energies, 3 runs (cell with vacuum): from 43 s (32 atoms, 16 k-points, bands at 38 k-points) to 2.6 min (80 atoms, 8 k-points, bands at 17 k-points) on 16 vCPUs (AMD EPYC), summing to 4.6 min.", "r²SCAN single point with band energies (8 atoms, 4×4×4 k-mesh, bands at 1 k-point): 11 s on 4 vCPUs (Intel Xeon).", "HSE06 single point with band energies (8 atoms, 4×4×4 k-mesh, bands at 1 k-point): 39 s on 16 vCPUs (AMD EPYC).", "HSE06 single point, 3 runs (cell with vacuum): from 4.5 min (24 atoms, 9 k-points) to 29 min (48 atoms, 4 k-points) on 16 vCPUs (AMD EPYC), summing to 40 min.", "Together these used 20 vCPU-hours.", "These runs were for 4 cuts of its faces together."]}}